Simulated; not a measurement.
{"formula": "Ca2PdZn3Ge4", "space_group": "P-4m2", "property": "optical response and colour of a metal", "method": {"name": "r²SCAN", "program": "dft", "known_error": "In our tests on 21 metals, its reflectance near 633 nm missed the measured one by 4 percentage points in the median, but by 19 to 28 in copper, TiN and AuAl₂, and in an earlier test by 38 in VN."}, "notes": ["The spectrum is that of independent particles, without local fields or spin–orbit coupling. The free electrons' damping isn't calculated, but taken as 0.1 eV. The transitions between bands are smeared by 0.1 eV, and their lifetimes, which would smooth peaks and dips, are left out.", "A reflectance is a flat surface's at normal incidence, and the colour is that of its mirror reflection in daylight. They and ε are means over polarisations. The film is free-standing and has that mean ε, and the sunlight is AM1.5G. The sphere is far smaller than the wavelength, and a value for a range is a mean over photon energy. The dip is the lowest clear local minimum from 390 to 750 nm, and its place is only rough.", "The lowest plasmon is taken as the first energy at which ε₁ rises through zero with an ε₂ under 2, or under 5 if that zero is sharp. The strongest peak of energy loss can lie far higher. Over 8 eV ε₁ often grazes zero, so the plasmon can be many eV wide, and another zero could have counted. Its energy hasn't been tested against measurement."], "structure": {"cell": {"a": 4.221, "c": 10.653}, "sites": [["Ca", "2g", 0, 0.5, 0.2417], ["Pd", "1a", 0, 0, 0], ["Zn", "1b", 0.5, 0.5, 0], ["Zn", "2g", 0, 0.5, 0.6383], ["Ge", "1c", 0.5, 0.5, 0.5], ["Ge", "1d", 0, 0, 0.5], ["Ge", "2g", 0, 0.5, 0.8665]], "relaxed_in": "r²SCAN", "starting_structure": "a calculated one from the Alexandria database"}, "values": {"unscreened_plasma_energy_of_free_electrons_eV": 4.79, "least_unscreened_plasma_energy_over_polarisations_eV": 3.72, "polarisation_of_plasmon_and_onset": "across c", "lowest_plasmon_eV": 14.1, "interband_onset_eV": null, "reflectance_percent": {"450 nm": 51, "550 nm": 48, "633 nm": 54, "650 nm": 56}, "permittivity_at_633_nm": {"ε1": 0.39, "ε2": 14}, "dip_in_reflectance": {"wavelength_nm": 480, "reflectance_percent": 47}, "interband_ε2": {"0.5 eV": 65, "0.75 eV": 32, "1 eV": 34, "1.25 eV": 23, "1.5 eV": 12, "2 eV": 14, "3 eV": 16, "5 eV": 7.8}, "colour_CIELAB": {"L*": 76, "a*": 5, "b*": -1, "C*": 5}, "sunlight_absorbed_by_an_opaque_piece_percent": 38, "daylight_through_a_10_nm_film_percent": 30, "width_of_hyperbolic_range_eV": 0.22, "absorption_of_a_small_sphere_in_water_um2_per_um3": {"400 to 700 nm": 17, "700 to 1350 nm": 5.4}, "mean_interband_ε2_from_800_to_2500_nm": 30}, "ground_state": {"method": "r²SCAN", "program": "dft", "energy_above_hull_meV_per_atom": 55, "magnetic_order": "none"}, "notes_on_the_results": {"notes": ["The free electrons' plasma energy is 4.79 eV (5.2 across c and 3.7 along c). The plasmon is given for light polarised across c, where the crystal conducts best. That polarisation's ε₁ first rises through zero at 2.36 eV, but with an ε₂ of 12 that is too damped to count as a plasmon. The lowest zero that is sharp, or has little loss, is the plasmon at 14.10 eV.", "Up to 8 eV, the mean ε₂ of the transitions between bands has a local peak of 18 at 2.8 eV. For light polarised across c, the ε₂ of the transitions between bands is already over 1 at 0.3 eV, the lowest energy that is looked at, so no onset is given. A clear window, in which it stays under 1 just above the plasmon, is looked for only where the plasmon lies under 5 eV.", "At 633 nm, by axis, ε is −5.3 + 10i across c and 12 + 22i along c. Depending on the polarisation, it reflects 56% across c and 50% along c, a contrast of 6 points.", "The absorption of a small sphere of it in water has no strong, clear peak between 0.5 and 5 eV, but rises to 70 μm² per μm³ by 5 eV. The sphere's plasmon needs ε₁ near −3.5 and a small ε₂.", "From 1.54 eV to 1.76 eV the crystal is hyperbolic: ε₁ is negative for one polarisation and positive for another, and in both larger in size than ε₂. The loss matters least at 1.64 eV, where ε is −16 + 13i across c and 12 + 10i along c. Its lower end is set by the positive ε₁, and just beyond it ε is 7.7 + 8.0i along c. Its upper end is set by the positive ε₁, and just beyond it ε is 15 + 15i along c."]}, "run_times": {"this_property": ["r²SCAN single point with independent-particle optics (10 atoms, 300 k-points, 75-point k-mesh for the optics, 137 bands, k·p interpolation between the k-points): 69 s on 4 vCPUs (AMD EPYC)."]}}